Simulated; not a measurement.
{"formula": "La4BiPTe2", "space_group": "P2/m", "property": "Bader charges", "method": {"name": "r²SCAN+rVV10, with Bader's analysis of the density", "program": "our DFT code", "known_error": "In our tests on over 100 crystals, our DFT code's and VASP's mean charges of an element differed by 0.01 e in the median, and by about 0.3 e at most, in perchlorates, where our DFT code's match a calculation with all the electrons."}, "notes": ["Sites are numbered by element in the order of the structure's list, and are given only where an element's atoms differ by 0.05 e or more.", "A Bader charge is not an oxidation state: in a salt it's usually smaller, and in an alloy it also counts how the atoms share the space.", "Our own script averages the atoms' charges, and gives any maximum of the density on a bond between two like atoms of a non-metal or metalloid to those atoms.", "Electrons between the atoms, as in an electride, count as an atom's unless the density has a maximum there.", "The values leave out spin–orbit coupling."], "structure": {"cell": {"a": 7.872, "b": 4.49, "c": 7.872, "beta": 109.02}, "sites": [["La", "2m", 0.2249, 0, 0.7255], ["La", "2n", 0.2355, 0.5, 0.2632], ["Bi", "1a", 0, 0, 0], ["P", "1f", 0, 0.5, 0.5], ["Te", "1e", 0.5, 0.5, 0], ["Te", "1g", 0.5, 0, 0.5]], "relaxed_in": "r²SCAN+rVV10", "starting_structure": "a calculated one from the Alexandria database"}, "values": {"mean_charges_e": {"La": 1.57, "Bi": -1.6, "P": -1.9, "Te": -1.38}, "charges_of_unlike_sites_e": {"Te1": -1.35, "Te2": -1.41}, "mean_basin_volumes_Å3": {"La": 24.3, "Bi": 43.8, "P": 35.0, "Te": 43.5}}, "ground_state": {"method": "r²SCAN+rVV10", "program": "our DFT code", "energy_above_hull_meV_per_atom": 32, "magnetic_order": "none"}, "run_times": {"this_property": ["Our DFT code, r²SCAN+rVV10 single point with Bader charges (8 atoms, 336 k-points): 28 s on 16 vCPUs (AMD EPYC)."]}}